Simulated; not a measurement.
{"formula": "Sr2ZrO4", "space_group": "Pbam", "property": "Seebeck coefficient against doping and temperature", "of": {"carriers": "holes"}, "method": {"name": "Boltzmann equation at a constant relaxation time, on HSE06's bands with spin–orbit coupling, as our own script fitted them to its levels and r²SCAN's", "program": "The DFT code and BoltzTraP2 26.3.1", "known_error": "In our only tests with gaps over 1 eV in r²SCAN, on three oxides and TiCoSb, whose gaps reach 2.2 eV, it fell short of all 14 measured coefficients, typically by a third. Our checks add no k-points between the lines that a note describes, so a value can occasionally be off by several times what they show, above all where many bands cross near an edge, as in a supercell."}, "notes": ["Each mass is that of one parabolic band with as many holes and the same conductivity or Seebeck coefficient.", "The values without an axis are for grains of all orientations side by side.", "While one sign of carrier conducts, the coefficient depends on how the relaxation time changes with energy, and not on its length. The second set of values has scattering in proportion to the density of states, which in doped crystals missed measurements by more, nearly always falling short, and sometimes had the wrong sign.", "Doping only moves the Fermi level in the static crystal's bands, which is crude at 10²¹ per cm³. Phonon drag and polarons are left out, and whether the crystal can be so doped or so heated isn't calculated.", "The remaining notes are on the crystal's structure and ground state.", "The gap in r²SCAN is typically 20 to 30% too narrow, by our tests."], "caution": "Some of these results are doubtful; see the notes after them.", "structure": {"cell": {"a": 6.052, "b": 10.252, "c": 3.381}, "sites": [["Sr", "4g", 0.0669, 0.3204, 0], ["Zr", "2b", 0, 0, 0.5], ["O", "4g", 0.2146, 0.0458, 0], ["O", "4h", 0.1322, 0.8139, 0.5]], "relaxed_in": "r²SCAN", "starting_structure": "a calculated one from the Open Quantum Materials Database"}, "values": {"net_doping_per_cm3": [1e+18, 1e+19, 1e+20, 1e+21], "seebeck_coefficient_microvolt_per_K": {"300 K": [660, 463, 274, 114], "600 K": [763, 565, 368, 181], "900 K": [818, 620, 422, 229]}, "seebeck_coefficient_with_scattering_by_density_of_states_microvolt_per_K": {"300 K": [562, 365, 180, 61], "600 K": [683, 485, 290, 113], "900 K": [746, 548, 351, 161]}, "seebeck_coefficient_by_axis_microvolt_per_K": {"a": {"300 K": [697, 499, 305, 128], "600 K": [799, 600, 403, 215], "900 K": [854, 655, 457, 264]}, "b": {"300 K": [646, 449, 261, null], "600 K": [null, null, null, null], "900 K": [null, null, null, null]}, "c": {"300 K": [664, 467, 276, 114], "600 K": [763, 564, 367, 179], "900 K": [818, 620, 422, 230]}}, "conductivity_over_relaxation_time_1e18_per_ohm_m_s": {"300 K": [0.01, 0.1, 1.0, 8.2], "600 K": [0.0072, 0.072, 0.71, 6.3], "900 K": [0.0053, 0.053, 0.52, 4.8]}, "conductivity_over_relaxation_time_by_axis_1e18_per_ohm_m_s": {"a": {"300 K": [0.0044, 0.044, 0.44, 4.4], "600 K": [0.004, 0.04, 0.4, 3.8], "900 K": [0.0034, 0.034, 0.34, 3.3]}, "b": {"300 K": [0.015, 0.15, 1.4, null], "600 K": [null, null, null, null], "900 K": [null, null, null, null]}, "c": {"300 K": [0.012, 0.12, 1.1, 9.6], "600 K": [0.0083, 0.083, 0.82, 7.2], "900 K": [0.006, 0.06, 0.6, 5.5]}}, "fermi_level_below_the_valence_band_top_eV": {"300 K": [-0.13, -0.07, 0.0, 0.08], "600 K": [-0.33, -0.21, -0.09, 0.04], "900 K": [-0.56, -0.39, -0.21, -0.02]}, "conductivity_mass_in_electron_masses": {"300 K": [2.7, 2.7, 2.8, 3.4], "600 K": [3.9, 3.9, 4.0, 4.5], "900 K": [5.4, 5.4, 5.4, 5.9]}, "seebeck_mass_in_electron_masses": {"300 K": [3.6, 3.7, 3.8, 4.2], "600 K": [4.0, 4.0, 4.0, 4.1], "900 K": [4.1, 4.1, 4.1, 4.1]}, "highest_power_factor_over_relaxation_time_1e10_W_per_m_K2_s": {"300 K": 11, "600 K": 21, "900 K": 25}, "doping_at_that_power_factor_per_cm3": {"300 K": 6e+20, "600 K": 1e+21, "900 K": 1e+21}, "seebeck_coefficient_at_that_power_factor_microvolt_per_K": {"300 K": 146, "600 K": 181, "900 K": 229}, "gap_of_these_bands_eV": 5.11}, "ground_state": {"method": "r²SCAN", "program": "dft", "energy_above_hull_meV_per_atom": 30, "magnetic_order": "none"}, "notes_on_the_results": {"notes": ["The bands are r²SCAN's, corrected by a fit to HSE06's own levels at 42 k-points. Near the edges the fit misses a point that is left out of it by about 3 meV, on average.", "The bands have a gap of 5.11 eV, against a gap of 4.07 eV in r²SCAN with spin–orbit coupling.", "Within 0.3 eV of their top, the valence bands have maxima at Γ (one valley), at the zone-boundary point k = (0.5, 0.5, 0) (one valley, 0.08 eV lower), at a point near k = (0, 0, 0.37) (2 valleys, 0.17 eV lower), at a point near k = (0, 0.5, 0.19) (2 valleys, 0.18 eV lower) and further off at other points. Here k is in the reciprocal axes of the conventional cell. Valleys with a barrier of under 15 meV between them count as one. Where two bands cross, the interpolation can make the crossing look like a valley.", "The sums count the calculated bands' states within 1.2 eV of the band edges, with BoltzTraP2's limit on the Fermi function's argument (fd._FD_XMAX) set to 60. For the second set, our script finds the mean squared velocity at each energy in bins of 0.005 meV, on up to eight randomly shifted k-meshes.", "BoltzTraP2 interpolated the bands from 317 k-points that symmetry leaves distinct, and misses further points near the edges by about 1 meV. The crystal's lattice planes lie up to 10.3 Å apart, so each k-point near a band edge was put on a line of 12 across the zone, at right angles to those planes. As a check, the sums were repeated with lines of half as many, and with a Fourier series that is smoother from one line to the next, each time with other random shifts. That changes the given tables of Seebeck coefficients and conductivities by 5% or less, with a coefficient's size taken as at least 86 μV/K and at most 500. Any that it changes by over 5%, or doesn't give, is null, as is an axis's coefficient wherever its conductivity is. So is any mass or power factor that rests on one, or itself changes by over 10%, or whose best doping isn't settled.", "The highest power factor is sought among the dopings of 10¹⁷ to 10²¹ per cm³ that give the coefficient the carriers' own sign, and leave the Fermi level within 0.5 eV of the gap. At 600 and 900 K it is still rising at one of those limits.", "The remaining notes are on the crystal's structure and ground state.", "Another structure of this formula, one built by analogy in space group P4_2/ncm, lies 15 meV per atom below the crystal."]}, "run_times": {"this_property": ["r²SCAN+SOC single point with band energies, 4 runs (14 atoms, 48 k-points): from 11 s (bands at 12 k-points) to 31 s (bands at 83 k-points) on 16 vCPUs (AMD EPYC), summing to 75 s.", "Gaussian-process model of a hybrid's correction to the bands, 3 runs: 1 to 3 s each on 4 vCPUs (Intel Xeon), summing to 6 s.", "HSE06+SOC single point with band energies, 2 runs (14 atoms, 30 k-points, light settings): 87 s (bands at 12 k-points) and 91 s (bands at 18 k-points) on 16 vCPUs (AMD EPYC).", "r²SCAN+SOC single point with band energies, 2 runs (14 atoms, 48 k-points): 29 s (bands at 100 k-points) and 31 s (bands at 101 k-points) on 16 vCPUs (Intel Xeon).", "BoltzTraP2, band interpolation and Boltzmann transport, 3 runs (14 atoms, 14 bands): from 23 s (205 irreducible k-points) to 29 s (317 irreducible k-points) on 4 vCPUs (AMD EPYC), summing to 75 s.", "BoltzTraP2, band interpolation and search for valleys (14 atoms, 14 bands, 122 irreducible k-points): 3 s on 4 vCPUs (AMD EPYC).", "Together these used 89 vCPU-minutes."]}}